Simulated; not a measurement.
{"formula": "Nb4AlSnC2", "space_group": "P-6m2", "property": "Mössbauer parameters", "of": {"nucleus": "119Sn"}, "method": {"name": "r²SCAN", "program": "dft", "known_error": "In our tests its isomer shifts missed 27 measured ones by 0.12 mm/s on average, and its splittings were typically a quarter off, and too large for tin(II)."}, "notes": ["The parameters are for atoms at rest. Velocities are for the γ ray of 23.87 keV. The splitting has the sign of eQVzz, for the excited level's tabulated quadrupole moment Q of −132 mb (Stone, IAEA, INDC(NDS)-0833, 2021).", "The isomer shift is against CaSnO₃ or SnO₂, from the density at the nucleus by a straight line that is fitted to the measured shifts of 27 sites. How well it ranks similar crystals hasn't been tested.", "Spin–orbit coupling is left out, which can move the gradients at and beside Sn. In our tests it moved some heavy elements' by next to nothing, and Bi's in Bi₂Se₃ by over half."], "values": {"sites": {"Sn": {"isomer_shift_mm_per_s": 1.92, "quadrupole_splitting_mm_per_s": 2.13, "Vzz_1e21_V_per_m2": -25.7, "asymmetry": 0, "Vzz_axis": "along c"}}}, "structure": {"cell": {"a": 3.177, "c": 13.906}, "sites": [["Nb", "2g", 0, 0, 0.3315], ["Nb", "2h", "1/3", "2/3", 0.1589], ["Al", "1a", 0, 0, 0], ["Sn", "1d", "1/3", "2/3", 0.5], ["C", "2i", "2/3", "1/3", 0.2452]], "relaxed_in": "r²SCAN", "starting_structure": "a calculated one, made by putting other elements into a structure from the Materials Project or the Crystallography Open Database and relaxing it with the learned potential PET-OMat"}, "ground_state": {"method": "r²SCAN", "program": "dft", "energy_above_hull_meV_per_atom": 17, "magnetic_order": "none"}, "notes_on_the_results": {"notes": ["By Löwdin's projections, Sn's valence shell holds 1.34 s and 2.76 p electrons, of which the p orbital along the axis of Vzz holds 1.14 electrons, and the two across it 0.81 each on average. These counts move charge from anions to cations, so they compare only between sites with like neighbours, and to about 0.03 electron. In our tests such counts followed large changes of a gradient, but not always those of about 10%. In a few test crystals an s electron was worth about +3.6 mm/s of shift, and a p electron −0.4."]}, "run_times": {"this_property": ["r²SCAN single point with electric field gradients (8 atoms, 4,056 k-points): 15 s on 16 vCPUs (AMD EPYC).", "r²SCAN single point with electric field gradients (8 atoms, 2,000 k-points): 19 s on 4 vCPUs (AMD EPYC).", "r²SCAN single point (8 atoms, 1,024 k-points): 24 s on 4 vCPUs (AMD EPYC).", "Together these used 6.9 vCPU-minutes."]}}